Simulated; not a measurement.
{"formula": "Zr3Al2N", "space_group": "P4_132", "property": "electric field gradients and quadrupole couplings", "method": {"name": "r²SCAN", "program": "dft", "known_error": "In our tests on 74 crystals, none a known magnet or with a U, 83 quadrupole couplings lay typically 10% from the measured ones, but small ones can be far off, and in four salts with nearly degenerate d orbitals Fe's Mössbauer splittings were mostly 1.6 to 3 times too large."}, "notes": ["The gradients are for atoms at rest. Vzz is the tensor's principal value of largest size. A coupling is the size of eQVzz/h, for the isotope's tabulated quadrupole moment Q (Stone, IAEA, INDC(NDS)-0833, 2021).", "The gradients are those of the magnetic state, whose order, uneven filling of the orbitals or slight distortion can give a site a gradient or an asymmetry that the structure's symmetry forbids. Where it makes a site's atoms differ, the largest is given. An NQR line leaves out the hyperfine field of that order, which would split it."], "caution": "Some of these results are doubtful; see the notes after them.", "values": {"sites": {"Zr": {"Vzz_1e21_V_per_m2": -9.16, "asymmetry": 0.88, "isotope": "91Zr", "quadrupole_coupling_size_MHz": 39.0, "highest_NQR_line_MHz": 10.5}, "Al": {"Vzz_1e21_V_per_m2": -1.75, "asymmetry": 0.0, "Vzz_axis": "along ⟨111⟩", "isotope": "27Al", "quadrupole_coupling_size_MHz": 6.2, "highest_NQR_line_MHz": 1.86}, "N": {"Vzz_1e21_V_per_m2": -0.51, "asymmetry": 0.0, "isotope": "14N", "quadrupole_coupling_size_MHz": 0.25, "highest_NQR_line_MHz": 0.188}}}, "structure": {"cell": {"a": 7.384}, "sites": [["Zr", "12d", 0.125, 0.2076, 0.4576], ["Al", "8c", 0.0732, 0.0732, 0.0732], ["N", "4a", 0.375, 0.375, 0.375]], "relaxed_in": "r²SCAN", "starting_structure": "a calculated one from the Alexandria database"}, "ground_state": {"method": "r²SCAN", "program": "dft", "energy_above_hull_meV_per_atom": 55, "magnetic_order": "ferromagnetic", "kind_of_order_is_decided_in_this_method": false}, "notes_on_the_results": {"notes": ["Among the atoms of Al, Vzz lies along 4 different directions.", "By Löwdin's projections, Al's p orbital along the axis of Vzz holds 0.93 electrons, and the two across it 0.78 each on average. These counts move charge from anions to cations, so they compare only between sites with like neighbours, and to about 0.03 electron. In our tests an imbalance of under 0.2 electron followed the gradient poorly.", "At Zr and N, a coarser mesh of k-points may change the gradient by up to a quarter, or by 0.04 × 10²¹ V/m² where it is small.", "Where the asymmetry is near 1, Vzz's sign and axis say little.", "The remaining notes are on the crystal's structure and ground state.", "The magnetic order is undecided, since a rougher run with opposed spins, which are slight within the atomic spheres, ended near or below parallel spins and wasn't followed up. DFT often gives a metal weak moments that the real one lacks, so this one's may not be real."]}, "run_times": {"this_property": ["r²SCAN single point with electric field gradients, 2 runs (24 atoms, spin-polarised): 41 s (256 k-points) and 55 s (500 k-points) on 16 vCPUs (AMD EPYC).", "r²SCAN single point (24 atoms, 256 k-points, spin-polarised): 59 s on 16 vCPUs (AMD EPYC).", "Together these used 41 vCPU-minutes."]}}